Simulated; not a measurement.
{"formula": "RbInICl", "space_group": "R3m", "property": "effective masses", "method": {"name": "r²SCAN+rVV10 without spin–orbit coupling or phonons, as the bare bands' conductivity masses, averaged over each edge's carriers at 300 K", "program": "The DFT code and BoltzTraP2 26.3.1", "known_error": "In our tests against HSE06 with spin–orbit coupling, r²SCAN's mean masses were 8% off for the electrons of 12 semiconductors and 13% off for the holes of nine, which were mostly too light."}, "notes": ["A carrier's mass is the harmonic mean over directions.", "The distance to the next band is the least at one k-point, among the states within 0.1 eV of the edge.", "Spin–orbit coupling on its heavy atoms can change the masses markedly.", "Coordinates of k are in the reciprocal axes of the conventional cell.", "The remaining notes are on the crystal's structure and ground state.", "The gap of a halide in r²SCAN+rVV10 is typically 25 to 35% too narrow, by our tests.", "With spin–orbit coupling a gap in r²SCAN+rVV10 is usually too narrow, so it needn't be nearer the real one than the gap without."], "values": {"electron_mass_mₑ": 0.39, "electron_masses_by_direction_mₑ": {"in the ab plane": 0.35, "along c": 0.48}, "electron_density_of_states_mass_mₑ": 0.38, "effective_density_of_conduction_states_at_300_K_per_cm3": 5.8e+18, "conduction_bottom_at": "zone-boundary point k = (0, 0, 1.5)", "distance_to_the_next_conduction_band_eV": 1.84, "hole_mass_mₑ": 1.7, "hole_masses_by_direction_mₑ": {"in the ab plane": 4.2, "along c": 0.78}, "hole_density_of_states_mass_mₑ": 4.9, "effective_density_of_valence_states_at_300_K_per_cm3": 2.7e+20, "valence_top_at": "near k = (0.07, 0.07, 1.5)", "distance_to_the_next_valence_band_eV": 0.96}, "structure": {"cell": {"a": 4.621, "c": 25.149}, "sites": [["Rb", "3a", 0, 0, 0], ["In", "3a", 0, 0, 0.1502], ["I", "3a", 0, 0, 0.5675], ["Cl", "3a", 0, 0, 0.7404]], "relaxed_in": "r²SCAN+rVV10", "starting_structure": "a calculated one from the Alexandria database"}, "ground_state": {"method": "r²SCAN+rVV10", "program": "dft", "energy_above_hull_meV_per_atom": 105, "magnetic_order": "none"}, "run_times": {"this_property": ["r²SCAN+rVV10 single point with band energies, 5 runs (4 atoms, 64 k-points): from 6 s (bands at 1 k-point) to 34 s (bands at 222 k-points) on 4 vCPUs (Intel Xeon), summing to 79 s.", "r²SCAN+rVV10 single point with band energies, 2 runs (4 atoms, 64 k-points, bands at 320 k-points): 9 to 10 s each on 16 vCPUs (Intel Xeon).", "BoltzTraP2, band interpolation and Boltzmann transport (4 atoms, 2 bands, 444 irreducible k-points): 28 s on 4 vCPUs (AMD EPYC).", "Together these used 12 vCPU-minutes."]}}